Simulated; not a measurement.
{"formula": "Tl2Te", "space_group": "C2/c", "property": "relaxed structure and ground state", "method": {"name": "r²SCAN+D3", "program": "dft", "in_general": "The crystal is relaxed with density functional theory in a plane-wave PAW code, using r²SCAN+D3, with spin. That is r²SCAN, a meta-GGA functional, with the D3(BJ) correction for dispersion forces. DFT starts from a learned potential's guess (PET-MAD or PET-OMat) where that lies near the starting structure, and from the starting structure too where the guess goes far. A few collinear magnetic orders are tried wherever a moment survives, and the relaxation keeps the starting symmetry unless such an order lowers it. All this is at 0 K, for perfectly ordered crystals, without zero-point energy, spin–orbit coupling or a Hubbard U. D3 adds an attraction between pairs of atoms, whose strength goes by their elements and their numbers of neighbours. It is used with Becke–Johnson damping and without its three-body term. D4 has one, but its pair terms differ too, since they depend on charges and have other fitted numbers. In the binding between layers, chains or molecules, that difference outweighed the triples in about half of 38 crystals that we compared. For some elements the pairs' strength can change abruptly with the number of neighbours, which put steps of up to 75 meV per atom in the energies of their measured crystals as we scaled the cells. Such steps turned up with Cr, Mn, Fe, Co, Ni, Ge, Mo, Tc, Ru, Pd, In, Sn, W, Re, Tl and Pb, though seldom with some of them.", "caveats": ["Spin–orbit coupling, which is left out, may narrow or close this gap. In our tests on 202 insulators with thallium, pooled over methods from PBE and r²SCAN to hybrids and G₀W₀, it took 0.15 eV off the gap in the median, and up to 1.0."]}, "notes": ["The dispersion term of r²SCAN+D3 can change abruptly with an atom's number of neighbours. As we scaled measured crystals' cells, this put steps of up to 6 meV per atom in the energies of some with Tl. We didn't check this crystal or its elements' references for such a step. One could make its cell and energy wrong."], "values": {"volume_Å3_per_atom": 33.5, "density_g_per_cm3": 8.86, "formation_energy_eV_per_atom": -0.351, "band_gap_eV": 0.73, "least_direct_gap_eV": 0.85, "magnetic_order": "none"}, "structure": {"cell": {"a": 15.839, "b": 9.03, "c": 31.441, "beta": 100.45}, "sites": [["Tl", "8f", 0.007, 0.2329, 0.1452], ["Tl", "8f", 0.041, 0.2655, 0.8086], ["Tl", "8f", 0.0858, 0.1011, 0.5872], ["Tl", "8f", 0.0839, 0.4155, 0.9298], ["Tl", "8f", 0.1056, 0.4361, 0.2403], ["Tl", "8f", 0.1338, 0.4715, 0.0376], ["Tl", "8f", 0.1404, 0.0764, 0.0003], ["Tl", "8f", 0.1472, 0.0491, 0.6967], ["Tl", "8f", 0.1972, 0.0933, 0.3127], ["Tl", "8f", 0.2104, 0.2332, 0.4377], ["Tl", "8f", 0.2208, 0.2347, 0.1213], ["Te", "4e", 0, 0.0969, 0.25], ["Te", "8f", 0.0339, 0.2452, 0.4844], ["Te", "8f", 0.1, 0.4204, 0.6287], ["Te", "8f", 0.1129, 0.0696, 0.895], ["Te", "8f", 0.1604, 0.4275, 0.3524], ["Te", "8f", 0.2328, 0.2545, 0.7741]], "relaxed_in": "r²SCAN+D3", "starting_structure": "a measured one from the Crystallography Open Database", "before_relaxation": {"space_group": "C2/c", "cell": {"a": 15.662, "b": 8.987, "c": 31.196, "beta": 100.76}, "sites": [["Tl", "8f", 0.0086, 0.2388, 0.1425], ["Tl", "8f", 0.0395, 0.2594, 0.8078], ["Tl", "8f", 0.083, 0.0902, 0.5849], ["Tl", "8f", 0.083, 0.4103, 0.9298], ["Tl", "8f", 0.1055, 0.4425, 0.2383], ["Tl", "8f", 0.1348, 0.4749, 0.036], ["Tl", "8f", 0.1456, 0.0757, 0.0003], ["Tl", "8f", 0.1486, 0.0452, 0.695], ["Tl", "8f", 0.195, 0.0964, 0.3124], ["Tl", "8f", 0.2144, 0.2439, 0.4379], ["Tl", "8f", 0.2205, 0.2372, 0.1204], ["Te", "4e", 0, 0.0988, 0.25], ["Te", "8f", 0.0317, 0.2437, 0.4825], ["Te", "8f", 0.1048, 0.41, 0.6284], ["Te", "8f", 0.1131, 0.0634, 0.895], ["Te", "8f", 0.1584, 0.434, 0.3511], ["Te", "8f", 0.2307, 0.2498, 0.774]]}}, "measured": ["Measured at 293 K: a = 15.662 Å, b = 8.987 Å, c = 31.196 Å and β = 100.76° (Černý et al., Acta Crystallographica C, 2002; COD 2012689). The relaxed volume is 2.5% larger. In the measured cell, the relaxed fractional coordinates put every atom within 0.13 Å of its measured place."], "notes_on_the_results": {"notes": ["Relaxed Tl₂Te: space group C2/c, 66 atoms in the primitive cell, 33.50 Å³ per atom, 8.86 g/cm³", "Neighbours: Tl1 has 4 Te (1 at 3.19, 1 at 3.43 and 2 at 3.54 Å) and 3 Tl (1 at 3.57, 1 at 3.60 and 1 at 3.61 Å) [TlTe₄, with angles of 83 to 150°; 1 more Te at 4.01 Å]. Tl2 and Tl5 have 5 Te at 3.18 to 3.75 Å and 4 Tl at 3.51 to 3.70 Å. Tl3 has 3 Te (1 at 3.16, 1 at 3.31 and 1 at 3.44 Å) and 6 Tl at 3.41 to 3.88 Å [2 more Te at 4.11 to 4.13 Å]. Tl4 has 5 Te at 3.15 to 3.87 Å and 8 Tl at 3.37 to 4.06 Å. Tl6 has 3 Te (1 at 3.16, 1 at 3.30 and 1 at 3.32 Å) and 4 Tl at 3.37 to 3.76 Å. Tl7 and Tl10 have 3 Te at 3.18 to 3.39 Å and 4 Tl at 3.40 to 3.79 Å. Tl8 has 4 Te at 3.16 to 3.66 Å and 3 Tl (1 at 3.44, 1 at 3.54 and 1 at 3.57 Å) [TlTe₄, all to one side, with angles of 72 to 159°; 1 more Te at 3.97 Å]. Tl9 has 6 Te at 3.36 to 3.45 Å [TlTe₆ octahedron, angles 86 to 92°]. Tl11 has 4 Te at 3.24 to 3.68 Å and 4 Tl at 3.48 to 3.81 Å. Te1 has 10 Tl at 3.38 to 3.75 Å. Te2 has 8 Tl at 3.27 to 3.87 Å. Te3 has 8 Tl at 3.15 to 3.73 Å. Te4 and Te6 have 8 Tl at 3.16 to 3.49 Å. Te5 has 8 Tl at 3.18 to 3.66 Å.", "DFT ends in this structure both from the starting structure and from a learned potential's guess.", "Formation energy: −0.351 eV per atom, from hcp Tl (space group P6_3/mmc) and trigonal Te (space group P3_121).", "Magnetism: no moments survive from a start with parallel spins.", "Band gap (r²SCAN+D3): 0.73 eV, indirect, from Γ to a point near k = (1, 0.07, 0). The least direct gap is 0.85 eV, at a point near k = (0, 0.07, 0). Spin–orbit coupling, which is left out, may narrow or close this gap. In our tests on 202 insulators with thallium, pooled over methods from PBE and r²SCAN to hybrids and G₀W₀, it took 0.15 eV off the gap in the median, and up to 1.0. Here k is in the reciprocal axes of the conventional cell."]}, "run_times": {"this_calculation": ["The learned potential PET-MAD, first guess at the structure, which DFT may not use (66 atoms): 12 s on 4 vCPUs (Intel Xeon).", "r²SCAN+D3 single point, 2 runs (66 atoms, 9 k-points, spin-polarised): 2.0 to 2.4 min each on 16 vCPUs (Intel Xeon).", "r²SCAN+D3 relaxation, 4 runs (66 atoms): from 91 s (12 k-points, 7 steps) to 2.1 min (9 k-points, 4 steps) on 16 vCPUs, summing to 6.9 min.", "r²SCAN+D3 single point with band energies, 3 runs (66 atoms, 12 k-points): from 48 s (bands at 16 k-points) to 86 s (bands at 37 k-points) on 16 vCPUs (AMD EPYC), summing to 3.1 min.", "s-dftd3, D3 dispersion energies at several volumes (66 atoms): 1 s on 4 vCPUs (Intel Xeon).", "Together these used 3.9 vCPU-hours."]}}